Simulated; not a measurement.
{"formula": "Cs2Ag(CO3)2", "space_group": "C2/m", "property": "refractive index and optical absorption", "method": {"name": "r²SCAN by independent particles, moved to HSE06's gap, without excitons, local fields, phonons or spin–orbit coupling", "program": "dft", "known_error": "We have no test on magnets, and in our tests on 54 other crystals with direct gaps over 1.2 eV, it missed the refractive index measured below the gap by 3% on average."}, "notes": ["The onsets share the error of HSE06's gap. We have no test on such magnets, and in our tests on 44 magnetic insulators of 3d metals HSE06 missed the measured gap by 0.7 eV on average.", "The remaining notes are on the crystal's structure and ground state.", "r²SCAN can choose the wrong magnetic order, or give one to a crystal that really has none."], "caution": "Some of these results are doubtful; see the notes after them.", "values": {"refractive_index_at_long_wavelengths": 2.28, "electronic_permittivity": 5.97, "refractive_index_at_589_nm": 1.57, "refractive_index_at_589_nm_by_polarisation": {"along b": 1.21, "along a": 1.65, "perpendicular to the ab plane": 1.86}, "birefringence_at_long_wavelengths": 1.889, "birefringence_at_589_nm": 0.657, "abbe_number": null, "onset_of_direct_absorption_at_1_per_μm_eV": 1.82, "onset_above_band_gap_eV": 0.0, "onset_of_direct_absorption_at_10_per_μm_eV": 1.82, "direct_absorption_at_589_nm_per_μm": 43, "efficiency_of_an_ideal_solar_cell_0.5_μm_thick_by_direct_absorption_percent": 25.4}, "structure": {"cell": {"a": 12.304, "b": 5.164, "c": 6.951, "beta": 115.22}, "sites": [["Cs", "4i", 0.1862, 0, 0.6909], ["Ag", "2a", 0, 0, 0], ["C", "4i", 0.495, 0, 0.207], ["O", "4i", 0.3827, 0, 0.1338], ["O", "8j", 0.0584, 0.2871, 0.2498]], "relaxed_in": "r²SCAN", "starting_structure": "a calculated one from the Alexandria database"}, "ground_state": {"method": "r²SCAN", "program": "dft", "energy_above_hull_meV_per_atom": 0, "magnetic_order": "antiferromagnetic"}, "notes_on_the_results": {"notes": ["Every transition is moved up by 1.40 eV, which makes the least direct gap 1.82 eV, as in HSE06. That is also its band gap.", "The transition across r²SCAN's least direct gap is allowed: its Kane energy 2|p|²/m is 1.07 eV, as a mean over polarisations.", "Some polarisation reaches 1 per μm at 1.82 eV, and each has done so by 3.61 eV. But they don't all reach it at once until 4.15 eV.", "Up to 9 eV, the mean ε₂, smoothed by 0.1 eV, has peaks of 30 at 1.9 eV, 0.98 at 5.1 eV, 0.29 at 5.7 eV and 2.4 at 8.4 eV.", "Light of 589 nm lies above the direct gap, so the index there is the real part of a complex one, which we haven't tested and which can change fast with the wavelength. The mean index doesn't rise from 656 nm to 486, where it is 3.08 and 1.30, so it has no Abbe number.", "The mean indices, the absorption, its onsets and the efficiency are from n and k averaged over the three principal polarisations, whose permittivities are the eigenvalues of the complex tensor. The electronic permittivity is the mean of those eigenvalues in the static limit, and so needn't be the mean index squared. At 589 nm the three polarisations have indices of 1.21, 1.65 and 1.86, and coefficients 4πk/λ of 128, under 0.01 and under 0.01 per μm. The onsets that are given for single polarisations are for linear ones, which needn't be these. Where the polarisations differ much, a real film or powder can be far from their mean, depending on its grains' size and orientation. For the first polarisation, ε₁ is negative, and a flat face would reflect 88% of the light, so the coefficient says how fast light dies away inside the crystal, and not how much of a beam is absorbed. Strong transitions at lower photon energies push at least one polarisation's ε₁ near or below zero there. Local fields and those transitions' lifetimes would move and weaken that resonance, so the values at this wavelength are only rough.", "Sunlight (AM1.5G) offers 19.0 mA/cm² above the band gap of 1.82 eV, of which a film 500 nm thick on a mirror, with no reflection at its front, absorbs 18.1. With only the radiative loss of a perfect absorber with that gap, a film's efficiency would be 25.4%. That is as uncertain as the absorption near the edge.", "At photon energies where a polarisation has a negative ε₁ and an ε₂ under 0.05, it reflects light and hardly absorbs it, so its k counts as zero in the absorption, the onsets and the efficiency. That holds for a uniform film, and for these smeared lines, which have no far tails. Lines with tails could absorb much of that light, and so could a film of very fine grains, unless all three ε₁ are negative. Counting that k would raise the efficiency from 25.4 to 26.7%. Part of the solar current comes from photon energies at which a polarisation has a negative ε₁, and a flat face would reflect over 90% of its light. Leaving those k out would lower the efficiency from 25.4 to 21.1%.", "The shift exceeds the gap that it corrects, so the strength of the absorption near the edge is uncertain. Where that absorption is strong, the index is uncertain too, even at long wavelengths. In a magnet one shift for all transitions is crude, and those within an ion's own shell, which colour many such crystals, are missing. Local fields, which are strong in a molecule or a molecular ion, would lower the index most along its bonds, and can halve the birefringence, though they hardly changed a carbonate's.", "The remaining notes are on the crystal's structure and ground state.", "In r²SCAN, a gap as narrow as this crystal's is often half the real one, or less."]}, "run_times": {"this_property": ["HSE06 single point with band energies (22 atoms, 18 k-points, bands at 9 k-points, spin-polarised): 61 s on 16 vCPUs (Intel Xeon).", "r²SCAN single point with independent-particle optics (22 atoms, 270 k-points, 160 bands, k·p interpolation between the k-points, spin-polarised): 4.6 min on 16 vCPUs (Intel Xeon).", "r²SCAN single point with independent-particle optics (22 atoms, 270 k-points, 1 k-point for the optics, 27 empty bands, spin-polarised): 2.7 min on 16 vCPUs (Intel Xeon).", "Together these used 2.2 vCPU-hours."]}}